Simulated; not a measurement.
{"formula": "CoRhIr6", "space_group": "P4/mmm", "property": "magnetocrystalline anisotropy and orbital moments", "method": {"name": "r²SCAN with spin–orbit coupling, in the projected form, by second variation, summed by tetrahedra", "program": "dft", "known_error": "On 20 ferromagnetic metals in our tests, given their measured structures and orders, it had the measured easy direction for 16 and the anisotropy constant within a factor of two for 10, but another order can reverse its sign. r²SCAN has no unique form for spins that can tilt. On 60 random magnets with small cells, in the DFT code but with smearing, older PAW data and coarser k-meshes, the spin–orbit part in its multicollinear form, which we trust less, differed from the projected form's by a median of 21%, and had the other sign for 6. In the projected form, second variation came within 10% of self-consistent runs for 56 of the 58 of those that had both."}, "notes": ["In the calculated order, spins are opposed in half of the Co–Co pairs at 3.81 Å and in all at 5.39 Å. The real crystal's pattern can be another.", "With so heavy an element, second variation can be a third off a self-consistent result.", "The anisotropy is for 0 K, and includes the dipolar energy. We haven't tested the orbital moments against measurements.", "An element's sites are numbered as they come in the structure.", "The remaining notes are on the crystal's structure and ground state.", "r²SCAN puts the magnetic metals Cr, Fe and Co too low in energy beside many of their compounds, so one that has been made can seem unstable, most of all where that element is among its competing phases.", "r²SCAN can give a metal moments that are too large, or that the real one lacks, and can choose the wrong order."], "structure": {"cell": {"a": 3.812, "c": 7.602}, "sites": [["Co", "1a", 0, 0, 0], ["Rh", "1b", 0, 0, 0.5], ["Ir", "1c", 0.5, 0.5, 0], ["Ir", "1d", 0.5, 0.5, 0.5], ["Ir", "4i", 0, 0.5, 0.2476]], "relaxed_in": "r²SCAN", "starting_structure": "a calculated one from the Alexandria database"}, "values": {"anisotropy_constant_MJ_per_m3": 0.21, "anisotropy_energy_meV_per_magnetic_atom": 0.15, "easy_axis": "a", "hard_axis": "b", "direction_is_clear_of_the_k_point_error": true, "orbital_moments_μB": {"spins along a": {"Co": 0.067, "Rh": -0.018, "Ir3": 0.005}, "spins along c": {"Co": 0.057, "Rh": 0.009, "Ir3": 0.0}}}, "ground_state": {"method": "r²SCAN", "program": "dft", "energy_above_hull_meV_per_atom": 27, "magnetic_order": "antiferromagnetic"}, "notes_on_the_results": {"notes": ["Spin–orbit coupling is added to the collinear state by second variation. In r²SCAN the spin moments within atomic spheres are Co ±2.04; Ir3 ±0.06 and 0.00 μB.", "The easiest direction is a. Spins along c cost 0.146 meV per magnetic atom more, and along b, the hardest, 3.673. The barrier between the first two is K = 0.21 MJ/m³, to within about 0.10 from the k-points and how they are summed. The order has less symmetry than the crystal, and this is for the domain whose spins are reversed by the shortest step along b and kept by that along a.", "In meV per magnetic atom, the energy along c less that along a is made of +0.285 from spin–orbit coupling in second variation with smearing, −0.144 from removing the smearing and +0.006 from the dipolar fields between the atoms (without a sample's shape). Half the change in each element's spin–orbit energy is Co +0.343, Rh +0.101, Ir +0.254. That splits what two elements cause together equally between them, and would add up to the first part if second order were exact. Here the shares add up to +0.699, which is far from it, so they are at best a rough guide to which element causes the anisotropy.", "Orbital moments are means over a site's atoms, projected on orthogonalised (Löwdin) atomic orbitals, in second variation, and positive where parallel to the atom's spin.", "The dipolar part is summed over the spin density of the run without spin–orbit coupling. It leaves out each atom's field on itself, taking an atom to be all the points that lie nearest to it.", "In its projected form, r²SCAN sees the spin density only along the direction that is being tested, so a tilt of the spins away from that direction has no exchange field.", "The finest k-mesh has 6,750 points. The directions' energies are summed on it by tetrahedra, which have no smearing but converge more slowly with the k-mesh. The density, the spin and orbital moments and the elements' shares have a Gaussian smearing of 0.1 eV. The PAW data and the cutoff, of 627 eV, are the defaults of the DFT code."]}, "run_times": {"this_property": ["r²SCAN single point (16 atoms, 250 k-points, spin-polarised): 50 s on 8 vCPUs (Intel Xeon).", "NumPy and SciPy, dipolar sum over the spin density: 10 s on 8 vCPUs (Intel Xeon).", "r²SCAN single point with force-theorem magnetic anisotropy, continued from the converged state, 2 runs (16 atoms, 250 k-points, spin-polarised): 12 min (2,000-point k-mesh for the non-self-consistent bands) and 22 min (6,750-point k-mesh for the non-self-consistent bands) on 8 vCPUs (Intel Xeon).", "Together these used 4.6 vCPU-hours."]}}